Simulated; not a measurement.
{"formula": "TiNbSi2P2", "space_group": "P4mm", "property": "optical response and colour of a metal", "method": {"name": "r²SCAN", "program": "dft", "known_error": "In our tests on 21 metals, its reflectance near 633 nm missed the measured one by 4 percentage points in the median, but by 19 to 28 in copper, TiN and AuAl₂, and in an earlier test by 38 in VN."}, "notes": ["The spectrum is that of independent particles, without local fields or spin–orbit coupling. The free electrons' damping isn't calculated, but taken as 0.1 eV. The transitions between bands are smeared by 0.1 eV, and their lifetimes, which would smooth peaks and dips, are left out.", "A reflectance is a flat surface's at normal incidence, and the colour is that of its mirror reflection in daylight. They and ε are means over polarisations. The film is free-standing and has that mean ε, and the sunlight is AM1.5G. The sphere is far smaller than the wavelength, and a value for a range is a mean over photon energy.", "The lowest plasmon is taken as the first energy at which ε₁ rises through zero with an ε₂ under 2, or under 5 if that zero is sharp. The strongest peak of energy loss can lie far higher. Over 8 eV ε₁ often grazes zero, so the plasmon can be many eV wide, and another zero could have counted. Its energy hasn't been tested against measurement."], "values": {"unscreened_plasma_energy_of_free_electrons_eV": 3.66, "least_unscreened_plasma_energy_over_polarisations_eV": 2.0, "polarisation_of_plasmon_and_onset": "across c", "lowest_plasmon_eV": 20.01, "interband_onset_eV": null, "reflectance_percent": {"450 nm": 52, "550 nm": 48, "633 nm": 46, "650 nm": 45}, "permittivity_at_633_nm": {"ε1": 19, "ε2": 15}, "interband_ε2": {"0.5 eV": 19, "0.75 eV": 17, "1 eV": 17, "1.25 eV": 17, "1.5 eV": 13, "2 eV": 16, "3 eV": 24, "5 eV": 18}, "colour_CIELAB": {"L*": 75, "a*": 0, "b*": -4, "C*": 4}, "sunlight_absorbed_by_an_opaque_piece_percent": 51, "daylight_through_a_10_nm_film_percent": 21, "width_of_hyperbolic_range_eV": 0.17, "absorption_of_a_small_sphere_in_water_um2_per_um3": {"400 to 700 nm": 6.8, "700 to 1350 nm": 4.8}, "mean_interband_ε2_from_800_to_2500_nm": 16}, "structure": {"cell": {"a": 3.405, "c": 7.733}, "sites": [["Ti", "1a", 0, 0, 0], ["Nb", "1b", 0.5, 0.5, 0.4649], ["Si", "2c", 0.5, 0, 0.7347], ["P", "1a", 0, 0, 0.3344], ["P", "1b", 0.5, 0.5, 0.119]], "relaxed_in": "r²SCAN", "starting_structure": "a calculated one from the Open Quantum Materials Database"}, "ground_state": {"method": "r²SCAN", "program": "dft", "energy_above_hull_meV_per_atom": 84, "magnetic_order": "none"}, "notes_on_the_results": {"notes": ["The free electrons' plasma energy is 3.66 eV (4.3 across c and 2.0 along c). The plasmon is given for light polarised across c, where the crystal conducts best. That polarisation's ε₁ first rises through zero at 0.90 eV, but with an ε₂ of 20 that is too damped to count as a plasmon. The lowest zero that is sharp, or has little loss, is the plasmon at 20.01 eV.", "Up to 8 eV, the mean ε₂ of the transitions between bands has local peaks of 25 at 2.9 eV and 19 at 4.8 eV. For light polarised across c, the ε₂ of the transitions between bands is already over 1 at 0.3 eV, the lowest energy that is looked at, so no onset is given. A clear window, in which it stays under 1 just above the plasmon, is looked for only where the plasmon lies under 5 eV.", "At 633 nm, depending on the polarisation, it reflects 44% across c and 50% along c, a contrast of 6 points.", "Between 0.5 and 5 eV, a small sphere of it in water absorbs with its most prominent peak at 1.42 eV, where its cross-section for each volume is 5.6 μm² per μm³ and ε is 7.6 + 14i for the polarisation that absorbs most. By 5 eV that cross-section has risen further, to 30. The sphere's plasmon needs ε₁ near −3.5 and a small ε₂.", "From 0.43 eV to 0.60 eV the crystal is hyperbolic: ε₁ is negative for one polarisation and positive for another, and in both larger in size than ε₂. The loss matters least at 0.50 eV, where ε is −48 + 36i across c and 22 + 17i along c. Its lower end is set by the positive ε₁, and just beyond it ε is 16 + 17i along c. Its upper end is set by the negative ε₁, and just beyond it ε is −25 + 26i across c."]}, "run_times": {"this_property": ["r²SCAN single point with independent-particle optics (6 atoms, 648 k-points, 324-point k-mesh for the optics, 60 bands, k·p interpolation between the k-points): 33 s on 4 vCPUs (AMD EPYC)."]}}